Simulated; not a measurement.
{"formula": "SrSnBr4", "space_group": "P2/m", "property": "Mössbauer parameters", "of": {"nucleus": "119Sn"}, "method": {"name": "r²SCAN+rVV10", "program": "dft", "known_error": "In our tests its isomer shifts missed 27 measured ones by 0.12 mm/s on average, and its splittings were typically a quarter off, and too large for tin(II)."}, "notes": ["The parameters are for atoms at rest. Velocities are for the γ ray of 23.87 keV. The splitting has the sign of eQVzz, for the excited level's tabulated quadrupole moment Q of −132 mb (Stone, IAEA, INDC(NDS)-0833, 2021).", "The isomer shift is against CaSnO₃ or SnO₂, from the density at the nucleus by a straight line that is fitted to the measured shifts of 27 sites. How well it ranks similar crystals hasn't been tested.", "Spin–orbit coupling is left out, which can move the gradients at and beside Sn. In our tests it moved some heavy elements' by next to nothing, and Bi's in Bi₂Se₃ by over half.", "The remaining notes are on the crystal's structure and ground state.", "The gap of a halide in r²SCAN+rVV10 is typically 25 to 35% too narrow, by our tests."], "structure": {"cell": {"a": 6.201, "b": 4.425, "c": 7.695, "beta": 90.26}, "sites": [["Sr", "1a", 0, 0, 0], ["Sn", "1f", 0, 0.5, 0.5], ["Br", "2m", 0.2574, 0, 0.3378], ["Br", "2n", 0.2592, 0.5, 0.8287]], "relaxed_in": "r²SCAN+rVV10", "starting_structure": "a calculated one from the Alexandria database"}, "values": {"sites": {"Sn": {"isomer_shift_mm_per_s": 4.25, "quadrupole_splitting_mm_per_s": -0.21, "Vzz_1e21_V_per_m2": 2.54, "asymmetry": 0.04, "Vzz_axis": "at 64° to its shortest bond (to Br)"}}}, "ground_state": {"method": "r²SCAN+rVV10", "program": "dft", "energy_above_hull_meV_per_atom": 56, "magnetic_order": "none"}, "notes_on_the_results": {"notes": ["By Löwdin's projections, Sn's valence shell holds 1.96 s and 1.41 p electrons, of which the p orbital along the axis of Vzz holds 0.44 electrons, and the two across it 0.48 each on average. These counts move charge from anions to cations, so they compare only between sites with like neighbours, and to about 0.03 electron. In our tests an imbalance of under 0.2 electron followed the gradient poorly. In a few test crystals an s electron was worth about +3.6 mm/s of shift, and a p electron −0.4."]}, "run_times": {"this_property": ["r²SCAN+rVV10 single point with electric field gradients (6 atoms, 180 k-points): 18 s on 4 vCPUs (Intel Xeon).", "r²SCAN+rVV10 single point (6 atoms, 180 k-points): 23 s on 4 vCPUs (Intel Xeon).", "Together these used 2.7 vCPU-minutes."]}}